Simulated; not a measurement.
{"property": "XPS core-level shifts at a defect", "host": "bulk 2H-MoS₂", "formula": "MoS2", "space_group": "P6_3/mmc", "defect": "an interstitial H next to an interstitial H", "symbol": "H_i–H_i(0)", "charge": 0, "series": ["Core-level shifts of the host's atoms around an interstitial guest next to an interstitial H in bulk 2H-MoS₂"], "method": "Every value is calculated by DFT, and not measured, in the plane-wave PAW program VASP 6.6.1. The cell has 120 sites, on the measured lattice (Physical Review B 65, 0921051, 2002), with one mean-value k-point, a cutoff of 320 eV and the PAW files H, Mo_sv and S_GW. The start is the lowest state of this charge in an earlier search of many sites, shapes and spins, in r²SCAN and HSE06. Its relaxation is in the meta-GGA r²SCAN, as a closed shell. That state's bonds, charges and core levels are used to choose at most three atoms, within 5.5 Å of the defect. On that structure, r²SCAN, the screened hybrid HSE06 and the GGA PBEsol give each one's binding energy as the difference of two total energies (ΔSCF), without and with a whole core hole. Its electron leaves the cell, the valence electrons relax, and the atoms and the other core electrons are held. The hole has no spin, and there is no spin–orbit coupling. Such an energy holds a constant of the PAW file, so only its shift is given, from a reference in the same supercell. Our own code aligns each cell with the perfect one by its far atoms' core levels, and takes out the potential of a charged defect's images, as Kumagai and Oba's point charges (Phys. Rev. B 89, 195205) in the crystal's calculated static permittivity. Bader charges are from critic2, with the smooth valence density summed in the whole density's basins, so they can differ from all-electron ones. The warm-ups start from neutral atoms' density, which in a charged cell draws a harmless warning from VASP's mixer (BRMIX).", "definitions": "A positive shift is to a higher binding energy. It's that between two peaks of one sample, with one Fermi level, in the limit of few defects. A defect that moves the Fermi level also moves all the peaks together, which isn't counted. A charged defect's own potential is counted, with no screening by free carriers or by a nearby defect of the other sign. The initial-state part is from the Kohn–Sham core level in the ground state, and the screening part is the rest, which is negative where the electrons screen the hole better than at the reference. The final state is the one that an SCF with a closed shell reached, and there are no satellites, widths or intensities. Few atoms lie beside a dilute defect, so a shift doesn't show that its peak could be seen. A small v is a vacancy.", "lab_check": "This method missed its lab check, whose mark was a mean miss of 25%. On 36 shifts of a host's atom with one or two known bonds changed, r²SCAN's mean miss was 0.63 eV, or 56% of the measured shifts' mean size (59% in HSE06 and 52% in PBEsol). Of the 34 that were measured at 0.3 eV or more, it gave 33 the right sign and 1 almost no shift, but it gave the smaller shift of Si–H in silicon the wrong sign. All are lines of O, C, Si, Ge or As, so no metal's line was checked, and none was measured at a lone defect in a bulk crystal. They are of the same bond at a surface, at an interface or in a film, where its strain, screening and charge differ. Our shift was too large in 13 of the 14 where our defect was charged (mostly O–H), and too small in 15 of the 22 where it was neutral. On 6 shifts between two forms of a guest, mostly in heavily doped or implanted samples, r²SCAN's mean miss was 2.55 eV (89%), with every sign right. Most of that miss is from two shifts in SiO₂ between forms of opposite charge, which it made about 2.5 times too large.", "known_error": "In our tests in r²SCAN, a cell about twice as large moved 35 shifts at 16 charged defects by a mean 0.02 eV (1.5% of their mean size) and at most 0.08, and 12 shifts at 6 neutral ones by a mean 0.04 eV (6%) and at most 0.15, at a deep defect in silicon. A cutoff of 600 eV with harder PAW files for the light elements moved 20 shifts by a mean 0.01 eV (0.7%). Like atoms' core levels in the perfect cells differ by up to 0.04 eV, and mostly by under 0.01, so a shift of under 0.1 eV means little. Searching 61 defects again, with three times the random moves, found a lower state at 7 of their 183 stable charges (4%).", "notes": ["H has no core level.", "In our tests on a few gas molecules, the frozen core of this PAW file for S made S 2p shifts about 6% larger than all-electron ΔSCF's in PySCF.", "In our test on one pair of gas molecules, the frozen core of this PAW file for Mo made the Mo 3d shift 7% larger than all-electron ΔSCF's in PySCF."], "lines": [{"line": "S 2p", "atom": "S3", "which": "of the S at and around the defect, the one with the largest initial-state shift, which is on or near a site of its own, 2.2 Å from the nearest part of the defect", "neighbours_in_r²SCAN": "3 Mo at 2.38 to 2.40 Å", "Bader_charge_in_r²SCAN_e": -0.63, "against": "the line of S in the perfect crystal", "shift_eV": {"r²SCAN": 0.07, "HSE06": 0.07, "PBEsol": 0.06}, "agreement_between_methods": "The three methods agree that it's within 0.1 eV of zero. They span 0.01 eV.", "parts_in_r²SCAN_eV": {"initial_state": 0.05, "screening": 0.02}, "alignment_and_images_included_in_r²SCAN_eV": 0.02, "reference_sites_in_r²SCAN": [{"neighbours": "3 Mo at 2.40 Å", "Bader_charge_e": -0.62}]}, {"line": "Mo 3d", "atom": "Mo22", "which": "of the Mo at and around the defect, the one with the largest initial-state shift, which is on or near a site of its own, 4.7 Å from the nearest part of the defect", "neighbours_in_r²SCAN": "6 S at 2.38 to 2.41 Å", "Bader_charge_in_r²SCAN_e": 1.24, "against": "the line of Mo in the perfect crystal", "shift_eV": {"r²SCAN": -0.03, "HSE06": -0.03, "PBEsol": -0.03}, "agreement_between_methods": "The three methods agree that it's within 0.1 eV of zero. They span 0.00 eV.", "parts_in_r²SCAN_eV": {"initial_state": -0.03, "screening": 0.0}, "alignment_and_images_included_in_r²SCAN_eV": 0.02, "reference_sites_in_r²SCAN": [{"neighbours": "6 S at 2.40 Å", "Bader_charge_e": 1.24}]}], "structure_in_r²SCAN": {"shape": "One H lies between the sites, with 1 H at 0.75 Å and 3 S at 2.16 to 2.37 Å. One H lies between the sites, with 1 H at 0.75 Å and 3 S at 2.16 to 2.37 Å. Those two atoms are 0.75 Å apart.", "largest_force_eV_per_Å": 0.01, "triplet_above_the_closed_shell_at_this_structure_and_k_point_eV": 1.27, "nearest_and_most_shifted_atoms": {"columns": "atom, x, y and z (Å from the defect's middle), Bader charge (e), and initial-state shift (eV; Mo 3d and S 2p) from its own site in the perfect crystal, or for one of the defect's own atoms from its reference", "rows": ["H1 -0.318 -0.196 0.029 +0.01 –", "H2 0.318 0.196 -0.029 +0.00 –", "S3 -1.611 -0.938 1.589 -0.63 +0.05", "S4 1.611 0.938 -1.590 -0.63 +0.05", "S5 0.005 1.864 1.587 -0.62 +0.01", "S6 -0.004 -1.864 -1.587 -0.62 +0.01", "S7 -1.622 0.938 -1.587 -0.61 +0.01", "S8 1.622 -0.939 1.587 -0.61 +0.01", "Mo9 1.592 0.912 3.116 +1.25 +0.01", "Mo10 -1.592 -0.912 -3.116 +1.24 +0.01", "Mo11 0.006 -1.837 3.116 +1.24 +0.02", "Mo12 -0.006 1.837 -3.116 +1.24 +0.02", "Mo13 -1.582 0.913 3.115 +1.25 +0.02", "Mo14 1.582 -0.913 -3.116 +1.25 +0.02", "S15 3.171 1.822 1.551 -0.62 +0.00", "S16 -3.171 -1.822 -1.552 -0.62 +0.00", "Mo17 -3.177 -1.842 3.131 +1.24 -0.02", "Mo18 3.178 1.842 -3.131 +1.24 -0.02", "Mo19 0.005 3.671 3.128 +1.24 -0.03", "Mo20 -0.005 -3.671 -3.128 +1.24 -0.03", "Mo21 3.186 -1.841 3.130 +1.24 -0.03", "Mo22 -3.186 1.841 -3.130 +1.24 -0.03"]}, "primitive_cell_Å": ["3.1690 0.0000 0.0000", "-1.5845 2.7444 0.0000", "0.0000 0.0000 12.3240"], "supercell_matrix": [[4, 0, 0], [0, -1, -1], [3, 5, 0]], "nearest_image_Å": 12.7}, "run_times": ["r²SCAN relaxation in VASP, with core levels and a triplet's single point (122 atoms): 367 s on 16 vCPUs (AMD EPYC).", "r²SCAN relaxation of the perfect cell in VASP, with core levels (120 atoms): 196 s on 16 vCPUs (AMD EPYC).", "r²SCAN single points without a core hole and with each, in VASP, from a semilocal warm-up, 3 runs (120 to 122 atoms): 333 to 417 s each on 16 vCPUs (AMD EPYC, Intel Xeon).", "HSE06 single point without a core hole, in VASP, from a semilocal warm-up, 2 runs (120 to 122 atoms): 758 to 1,398 s each on 16 vCPUs (AMD EPYC).", "HSE06 single point with a core hole, in VASP, from a semilocal warm-up, 4 runs (120 to 122 atoms): 709 to 1,079 s each on 16 vCPUs (AMD EPYC).", "PBEsol single points without a core hole and with each, in VASP, from a semilocal warm-up, 3 runs (120 to 122 atoms): 154 to 253 s each on 16 vCPUs (AMD EPYC).", "PBEsol single point without a core hole, in VASP, from a semilocal warm-up (120 atoms): 152 s on 16 vCPUs (AMD EPYC).", "r²SCAN single point in VASP, and its Bader charges in critic2, 2 runs (120 to 122 atoms): 137 to 168 s each on 16 vCPUs (AMD EPYC)."]}